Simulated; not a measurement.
{"formula": "Er3Ir3Ga8", "space_group": "Immm", "property": "electric field gradients and quadrupole couplings", "method": {"name": "r²SCAN", "program": "our DFT code", "known_error": "These runs use's own PAW data, which differ from the ground state's."}, "notes": ["The gradients are for atoms at rest. Vzz is the tensor's principal value of largest size. A coupling is the size of eQVzz/h, for the isotope's tabulated quadrupole moment Q (Stone, IAEA, INDC(NDS)-0833, 2021). A site's number counts its element's sites in the structure's order.", "Spin–orbit coupling is left out, which can move the gradients at and beside Ir. In our tests it moved some heavy elements' by next to nothing, and Bi's in Bi₂Se₃ by over half.", "In our tests on five metals of lanthanides with 4f in the core, each relaxed in both codes, our DFT code's and VASP's gradients at atoms other than the lanthanide and Pt differed by up to a quarter, and small ones and their asymmetries by more.", "Any hyperfine field from the 4f moments of Er is left out.", "The remaining notes are on the crystal's structure and ground state.", "Er is calculated as trivalent, with its 4f electrons held in the core, so their moment and levels are left out. Its PAW file is pslibrary's, regenerated with an added f projector that was set by agreement with VASP.", "The ground state's values with spin–orbit coupling are our DFT code's without it, plus the changes that VASP finds in r²SCAN, since our DFT code can't add it with our PAW files that hold 4f electrons in the core."], "caution": "Some of these results are doubtful; see the notes after them.", "values": {"sites": {"Er1": {"Vzz_1e21_V_per_m2": null}, "Er2": {"Vzz_1e21_V_per_m2": null}, "Ir1": {"Vzz_1e21_V_per_m2": -7.69, "asymmetry": 0.22, "Vzz_axis": "along b", "isotope": "191Ir", "quadrupole_coupling_size_MHz": 152, "highest_NQR_line_MHz": 76.5}, "Ir2": {"Vzz_1e21_V_per_m2": -6.5, "asymmetry": 0.23, "Vzz_axis": "along c", "isotope": "191Ir", "quadrupole_coupling_size_MHz": 128, "highest_NQR_line_MHz": 64.7}, "Ga1": {"Vzz_1e21_V_per_m2": -3.09, "asymmetry": 0.42, "isotope": "69Ga", "quadrupole_coupling_size_MHz": 12.8, "highest_NQR_line_MHz": 6.57}, "Ga2": {"Vzz_1e21_V_per_m2": -6.99, "asymmetry": 0.14, "isotope": "69Ga", "quadrupole_coupling_size_MHz": 28.9, "highest_NQR_line_MHz": 14.5}}}, "structure": {"cell": {"a": 4.147, "b": 9.72, "c": 12.242}, "sites": [["Er", "2a", 0, 0, 0], ["Er", "4i", 0, 0, 0.3321], ["Ir", "2d", 0.5, 0, 0.5], ["Ir", "4h", 0, 0.2226, 0.5], ["Ga", "8l", 0, 0.2843, 0.1236], ["Ga", "8l", 0, 0.3709, 0.3292]], "relaxed_in": "r²SCAN", "starting_structure": "a calculated one from the Materials Project"}, "ground_state": {"method": "r²SCAN", "program": "our DFT code", "energy_above_hull_meV_per_atom": 62, "magnetic_order_without_4f_moments": "none"}, "notes_on_the_results": {"notes": ["In 10²¹ V/m², Vzz comes out as −6.47 (asymmetry 0.30) at Er1 and −10.3 (asymmetry 0.91) at Er2. That isn't given as a value, since the 4f electrons are frozen as a round shell, which leaves out their own gradient.", "By Löwdin's projections in our DFT code, Ir1's d orbitals hold 8.04 electrons, and dxy + dx²−y² − (dxz + dyz)/2 − dz² is +0.09, with z along the axis of Vzz; Ir2's d orbitals hold 8.08 electrons, and dxy + dx²−y² − (dxz + dyz)/2 − dz² is −0.02, with z along the axis of Vzz. These counts move charge from anions to cations, so they compare only between sites with like neighbours, and to about 0.03 electron. A positive imbalance makes Vzz more positive, but uneven p orbitals, which aren't counted, often outweigh it.", "The gradient at Ir1 and Ir2 is less sure than the known error says.", "At Ga1 and Ga2, a coarser mesh of k-points may change the gradient by up to a quarter, or by 0.04 × 10²¹ V/m² where it is small.", "Where the asymmetry is near 1, Vzz's sign and axis say little."]}, "run_times": {"this_property": ["Our DFT code, r²SCAN single point with electric field gradients (14 atoms, 768 k-points): 98 s on 4 vCPUs (Intel Xeon).", "Our DFT code, r²SCAN single point with electric field gradients on a coarser k-mesh as a check (14 atoms, 375 k-points): 16 s on 4 vCPUs (AMD EPYC).", "Our DFT code, r²SCAN single point (14 atoms, 375 k-points): 19 s on 16 vCPUs (AMD EPYC).", "Together these used 13 vCPU-minutes."]}}